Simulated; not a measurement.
{"formula": "RbBiSnS3", "space_group": "P2_1/m", "property": "effective masses", "method": {"name": "r²SCAN+rVV10 without spin–orbit coupling or phonons, as the bare bands' conductivity masses, averaged over each edge's carriers at 300 K", "program": "The DFT code and BoltzTraP2 26.3.1", "known_error": "Without spin–orbit coupling, masses in compounds of Tl, Pb, Bi, Po or At can be far off, and in our tests on two lead chalcogenides were about four times the measured ones or more."}, "notes": ["The layers lie in the ab plane.", "A carrier's mass is the harmonic mean over directions.", "The distance to the next band is the least at one k-point, among the states within 0.1 eV of the edge.", "Spin–orbit coupling on its heavy atoms can change the masses markedly.", "Coordinates of k are in the reciprocal axes of the conventional cell.", "The remaining notes are on the crystal's structure and ground state.", "Without spin–orbit coupling, the gap in r²SCAN+rVV10 of a compound of Pb, Bi or Po can be far wider than the real one, as it is in PbTe and Bi₂Te₃.", "With spin–orbit coupling a gap in r²SCAN+rVV10 is usually too narrow, so it needn't be nearer the real one than the gap without."], "caution": "The crystal's structure or ground state is in some doubt; see the notes after the results.", "values": {"electron_mass_mₑ": 0.42, "electron_masses_by_direction_mₑ": {"along b": 0.22, "at 7° from c": 0.45, "at 7° from the normal to the bc plane": 2.0}, "electron_mass_within_layers_mₑ": 0.4, "electron_density_of_states_mass_mₑ": 0.93, "effective_density_of_conduction_states_at_300_K_per_cm3": 2.2e+19, "conduction_bottom_at": "zone-boundary point k = (0.5, 0, −0.5)", "distance_to_the_next_conduction_band_eV": 0.61, "hole_mass_mₑ": 1.5, "hole_masses_by_direction_mₑ": {"at 3° from c": 0.77, "along b": 1.5, "at 3° from the normal to the bc plane": 15}, "hole_mass_within_layers_mₑ": 2.5, "hole_density_of_states_mass_mₑ": 3.3, "effective_density_of_valence_states_at_300_K_per_cm3": 1.5e+20, "valence_top_at": "near k = (0.5, 0.1, 0)", "distance_to_the_next_valence_band_eV": 0.23}, "structure": {"cell": {"a": 7.904, "b": 3.993, "c": 11.703, "beta": 107.71}, "sites": [["Rb", "2e", 0.0866, 0.25, 0.1851], ["Bi", "2e", 0.5716, 0.25, 0.1514], ["Sn", "2e", 0.2906, 0.25, 0.5428], ["S", "2e", 0.2636, 0.25, 0.9507], ["S", "2e", 0.5664, 0.25, 0.7334], ["S", "2e", 0.8511, 0.25, 0.3727]], "relaxed_in": "r²SCAN+rVV10", "starting_structure": "a calculated one from the Alexandria database"}, "ground_state": {"method": "r²SCAN+rVV10", "program": "dft", "energy_above_hull_meV_per_atom": 34, "magnetic_order": "none"}, "notes_on_the_results": {"notes": ["The remaining notes are on the crystal's structure and ground state.", "The crystal's relaxation moved far from the starting structure."]}, "run_times": {"this_property": ["r²SCAN+rVV10 single point with band energies, 6 runs (12 atoms, 24 k-points): from 5 s (bands at 52 k-points) to 19 s (bands at 320 k-points) on 16 vCPUs (AMD EPYC), summing to 68 s.", "r²SCAN+rVV10 single point with band energies (12 atoms, 24 k-points, bands at 1 k-point): 7 s on 4 vCPUs (AMD EPYC).", "BoltzTraP2, band interpolation and Boltzmann transport (12 atoms, 5 bands, 808 irreducible k-points): 33 s on 4 vCPUs (AMD EPYC).", "Together these used 21 vCPU-minutes."]}}